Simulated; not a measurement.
{"formula": "TlAgNpCl6", "space_group": "P-31c", "property": "relaxed structure and formation energy", "method": {"name": "r²SCAN+U (U = 1 eV on Np)", "program": "dft", "known_error": "On 18 oxides and halides of Np and Pu in our tests, each left out of the fit of its elements' energies, it missed measured formation enthalpies by 0.04 eV per atom on average, but, partly against estimated enthalpies, it put some halides 0.05 to 0.27 too low."}, "notes": ["A learned potential took the relaxation's first steps, and DFT finished it. No distortion of lower symmetry was looked for, except any that an order of spins or orbitals brings, so the crystal may be unstable against one.", "The values with spin–orbit coupling rest on a further run, with no atom moved and the spins started along c. All the others leave it out.", "The hull is built from a list of measured and predicted phases of these elements, in the same method. Most of those were relaxed by a learned potential and then loosely by DFT, which in a few left the potential's cell as it was.", "The energies of the metals with a U, and of O₂, F₂ and Cl₂, each have a shift that is fitted to measured formation enthalpies.", "In our tests on halides, partly against estimated enthalpies, the method favoured trivalent Np too much, by up to 0.25 eV per atom, which bears on the energy above the hull.", "The formation energy is relative to hcp Tl, fcc Ag, Np's fitted energy and Cl₂'s fitted energy.", "Our list of phases has no other structure of this formula, so none was compared.", "The moments on neptunium are the spins alone, without the orbital moment, which opposes the spin and is usually as large or larger. The real moments on neptunium, and their order, may be quite different, or they may vanish.", "Neptunium has no stable isotope, so this crystal is radioactive.", "The formation energy isn't corrected for spin–orbit coupling.", "In our tests on NpO₂ and PuO₂, the gap in r²SCAN+U was 0.9 to 1.4 eV too narrow (against the measured gaps in McCleskey et al., J. Appl. Phys. 113, 013515, 2013).", "r²SCAN+U can choose the wrong magnetic order, or give one to a crystal that really has none."], "caution": "Some of these results are doubtful; see the notes after them.", "values": {"formation_energy_eV_per_atom": -1.584, "energy_above_hull_meV_per_atom": 10, "band_gap_eV": 1.57, "gap_is_direct": true, "least_direct_gap_eV": 1.57, "density_g_per_cm3": 4.33, "volume_Å3_per_atom": 32.45, "magnetic_order": "ferromagnetic", "kind_of_order_is_decided_in_this_method": false, "net_moment_μB_per_formula_unit": 3.0, "band_gap_with_spin_orbit_eV": 1.5, "dimensions_of_bonding": 3, "is_polar": false, "nearest_neighbours_Å": {"Np–Cl": 2.63, "Ag–Cl": 2.76, "Tl–Cl": 3.19}, "neighbours": {"Tl": "6 Cl at 3.19 Å [TlCl₆ octahedron, angles 84 to 96°]", "Ag": "6 Cl at 2.76 Å [AgCl₆ octahedron, angles 82 to 94°]", "Np": "6 Cl at 2.63 Å [NpCl₆ octahedron, angles 87 to 94°]", "Cl": "1 Np at 2.63 Å, 1 Ag at 2.76 Å and 1 Tl at 3.19 Å"}, "shortest_distances_of_other_pairs_Å": {"Ag–Np": 3.98}, "lowest_mixture_of_other_formulas": [{"formula": "Ag2NpCl6", "space_group": "Pnnm", "share_of_atoms": 0.5, "formation_energy_eV_per_atom": -1.448, "structure_is_from": "OQMD"}, {"formula": "Tl2NpCl6", "space_group": "P2_1/c", "share_of_atoms": 0.5, "formation_energy_eV_per_atom": -1.741, "structure_is_from": "Alexandria"}], "energy_above_that_mixture_meV_per_atom": 10}, "structure": {"cell": {"a": 6.888, "c": 14.214}, "sites": [["Tl", "2b", 0, 0, 0], ["Ag", "2c", "1/3", "2/3", 0.25], ["Np", "2d", "2/3", "1/3", 0.25], ["Cl", "12i", 0.015, 0.3662, 0.6423]], "relaxed_in": "r²SCAN+U (U = 1 eV on Np)", "before_relaxation": {"source": "a calculated one from the Alexandria database", "space_group": "P-31c", "cell": {"a": 6.984, "c": 14.153}, "sites": [["Tl", "2b", 0, 0, 0], ["Ag", "2c", "1/3", "2/3", 0.25], ["Np", "2d", "2/3", "1/3", 0.25], ["Cl", "12i", 0.0182, 0.3717, 0.6416]]}}, "notes_on_the_results": {"notes": ["The lowest orders that were compared lie within 1 meV per magnetic atom of each other, so in this method the crystal would order only below about 10 K, if at all, unless other pairs of spins couple more strongly.", "Through its 6 Cl, Tl shares corners with 6 Ag and 6 Np. Through its 6 Cl, Ag shares edges with 3 Np, and corners with 6 Tl. Through its 6 Cl, Np shares edges with 3 Ag, and corners with 6 Tl.", "The magnetic order is undecided, since the lowest states are too close to rank with confidence.", "Occupations of the f shells' natural orbitals, out of 1 for each spin, with U = 1 eV on Np: Np, majority 1.00 × 3, 0.15 × 3, 0.00 and minority 0.10 × 3, 0.03 × 3, 0.00. These 5f orbitals are found without spin–orbit coupling, which would mix them, so the real states are combinations of them.", "The electrons with a U may settle in several states, and this is the lowest that a search found in this cell.", "The band gap is direct, at a point near k = (0.33, 0.33, 0.46). Both edges of the gap belong to the majority spin. Here k is in the reciprocal axes of the conventional cell."]}, "run_times": {"relaxation_and_ground_state": ["The learned potential PET-OMat, first guess at the structure, which DFT may not use (18 atoms): 8 s on 4 vCPUs (AMD EPYC).", "r²SCAN+U single point, 7 runs (18 atoms): from 34 s (12 k-points, spin-polarised, light settings) to 2.1 min (32 k-points, spin-polarised) on 4 vCPUs (Intel Xeon), summing to 8.1 min.", "r²SCAN+U single point, 4 runs (36 atoms, 16 k-points, spin-polarised, light settings): 27 to 61 s each on 16 vCPUs (Intel Xeon), summing to 3.4 min.", "r²SCAN+U search for the lowest filling of the orbitals, 2 runs (18 atoms, 9 k-points, spin-polarised, light settings): 34 to 45 s each on 4 vCPUs (Intel Xeon).", "r²SCAN+U relaxation, 3 runs (18 atoms, spin-polarised): from 47 s (75 k-points, 2 steps) to 1.9 min (32 k-points, 9 steps) on 16 vCPUs, summing to 3.9 min.", "r²SCAN+U single point with band energies, 3 runs (18 atoms, spin-polarised): from 53 s (75 k-points, bands at 14 k-points) to 65 s (12 k-points, bands at 13 k-points) on 16 vCPUs (Intel Xeon), summing to 3.0 min.", "r²SCAN+U+SOC single point with band energies (18 atoms, 12 k-points, bands at 13 k-points): 4.2 min on 16 vCPUs (Intel Xeon).", "Together these used 4.5 vCPU-hours."]}}